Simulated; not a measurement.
{"formula": "LuAl", "space_group": "Pbcm", "property": "plasma frequency and Fermi velocity", "method": {"name": "r²SCAN", "program": "The DFT code and BoltzTraP2 26.3.1", "known_error": "In our tests on 28 metals, its plasma frequencies missed the measured ones by 13% in the median and were mostly too high, most of all in the magnets Fe and FeSn, at 1.7 and 2.6 times the measured."}, "notes": ["BoltzTraP2 interpolated the bands from 1872 irreducible k-points. The sums over the Fermi surface are at 300 K, without spin–orbit coupling. The plasma frequency is Drude's, unscreened. All electrons are taken to have one mean free path λ, which isn't calculated. Correlations that make electrons heavier are left out."], "caution": "The crystal's structure or ground state is in some doubt; see the notes after the results.", "values": {"plasma_frequency_eV": 2.55, "rms_fermi_velocity_1e5_m_per_s": 2.71, "resistivity_times_mean_free_path_1e-16_ohm_m2": 23.2, "lowest_plasma_frequency_eV": 2.16, "highest_plasma_frequency_eV": 3.14, "resistivity_times_mean_free_path_along_best_axis_1e-16_ohm_m2": 16.2, "resistivity_times_mean_free_path_along_worst_axis_1e-16_ohm_m2": 30.5}, "structure": {"cell": {"a": 5.712, "b": 11.125, "c": 5.481}, "sites": [["Lu", "4d", 0.1032, 0.1691, 0.25], ["Lu", "4d", 0.3402, 0.4822, 0.25], ["Al", "4c", 0.5694, 0.25, 0], ["Al", "4d", 0.1571, 0.9038, 0.25]], "relaxed_in": "r²SCAN", "starting_structure": "a calculated one from the Materials Project"}, "ground_state": {"method": "r²SCAN", "program": "dft", "energy_above_hull_meV_per_atom": 0, "magnetic_order": "none"}, "notes_on_the_results": {"notes": ["The plasma frequency is 3.14 eV along c, 2.23 along b and 2.16 along a, with a root mean square of 2.55. On their own k-mesh, these sums have 0.74 states per eV and atom at the Fermi level.", "The resistivity times λ is 16.2 × 10⁻¹⁶ Ω m² along c, 28.8 along b and 30.5 along a, with a harmonic mean of 23.2.", "The remaining notes are on the crystal's structure and ground state.", "Only estimates put some other structures of this formula higher, so one may still be lower. They rest partly on stored DFT results in the DFT code's r²SCAN+rVV10, shifted by a fit to the scale of the DFT code's r²SCAN, and partly on a structure that a learned potential relaxed, and DFT didn't."]}, "run_times": {"this_property": ["r²SCAN single point with band energies, 13 runs (16 atoms, 144 k-points): from 14 s (bands at 50 k-points) to 49 s (bands at 320 k-points) on 16 vCPUs (AMD EPYC), summing to 7.1 min.", "BoltzTraP2, band interpolation and Boltzmann transport, 5 runs (16 atoms, 8 bands): from 3 s (50 irreducible k-points) to 27 s (1,872 irreducible k-points) on 4 vCPUs (AMD EPYC), summing to 44 s.", "Together these used 2.0 vCPU-hours."]}}